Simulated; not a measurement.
{"formula": "Mo5Si3", "space_group": "I4/mcm", "property": "relaxed structure and ground state", "method": {"name": "LAK", "program": "VASP 6.6.1", "in_general": "The crystal is relaxed with density functional theory in VASP, a plane-wave PAW code, using LAK, a meta-GGA functional, with spin. DFT starts from a learned potential's guess (PET-MAD or PET-OMat) where that lies near the starting structure, and from the starting structure too where the guess goes far. A few collinear magnetic orders are tried wherever a moment survives, and the relaxation keeps the starting symmetry unless such an order lowers it. All this is at 0 K, for perfectly ordered crystals, without zero-point energy, spin–orbit coupling, a Hubbard U or long-range dispersion forces. VASP gives the energies, forces and stresses, and our own optimiser moves the atoms and the cell, with the stress corrected for the finite cutoff."}, "structure": {"cell": {"a": 9.717, "c": 4.94}, "sites": [["Mo", "4b", 0, 0.5, 0.25], ["Mo", "16k", 0.0773, 0.2236, 0], ["Si", "4a", 0, 0, 0.25], ["Si", "8h", 0.1667, 0.6667, 0]], "relaxed_in": "LAK", "starting_structure": "a measured one from the Crystallography Open Database", "before_relaxation": {"space_group": "I4/mcm", "cell": {"a": 9.62, "c": 4.9}, "sites": [["Mo", "4b", 0, 0.5, 0.25], ["Mo", "16k", 0.074, 0.223, 0], ["Si", "4a", 0, 0, 0.25], ["Si", "8h", 0.17, 0.67, 0]]}}, "values": {"volume_Å3_per_atom": 14.58, "density_g_per_cm3": 8.03, "formation_energy_eV_per_atom": -0.37, "band_gap_eV": 0.0, "magnetic_order": "none"}, "measured": ["Measured at an unlisted temperature: a = 9.620 Å and c = 4.900 Å (Acta Chemica Scandinavica 9, 1107, 1955; COD 1537674). The relaxed volume is 2.9% larger. In the measured cell, the relaxed fractional coordinates put every atom within 0.05 Å of its measured place."], "notes_on_the_results": {"notes": ["Relaxed Mo₅Si₃: space group I4/mcm, 16 atoms in the primitive cell, 14.58 Å³ per atom, 8.03 g/cm³", "Neighbours: Mo1 has 10 Mo (2 at 2.47 and 8 at 3.05 Å) and 4 Si at 2.60 Å. Mo2 has 6 Si at 2.55 to 2.83 Å and 9 Mo at 2.74 to 3.25 Å. Si1 has 2 Si at 2.47 Å and 8 Mo at 2.61 Å. Si2 has 10 Mo (2 at 2.55, 4 at 2.60 and 4 at 2.83 Å).", "Formation energy: −0.370 eV per atom, from bcc Mo (space group Im-3m) and Si (space group Fd-3m).", "Magnetism: no moments. No lower state came from starting with parallel spins.", "Band gap (LAK): none, so it is a metal. The density of states at the Fermi level, averaged over about 0.1 eV, is 0.49 per eV per atom."]}, "run_times": {"this_calculation": ["The learned potential PET-MAD, first guess at the structure, which DFT may not use (16 atoms): 11 s on 4 vCPUs (AMD EPYC).", "VASP, LAK single point, 4 runs (16 atoms): from 4.7 min (24 k-points, spin-polarised, light settings) to 13 min (160 k-points, spin-polarised, light settings) on 4 vCPUs (AMD EPYC), summing to 35 min.", "The learned potential PET-OMat, finite-difference Hessian to precondition DFT's relaxation, 2 runs (16 atoms): 9 to 10 s each on 4 vCPUs (AMD EPYC).", "VASP, LAK relaxation, 2 runs (16 atoms): 6.3 min (81 k-points, 4 steps) and 6.9 min (192 k-points, 3 steps) on 16 vCPUs.", "VASP, LAK single point with band energies (16 atoms, 180 k-points, bands at 82 k-points): 7.7 min on 16 vCPUs (Intel Xeon).", "Together these used 7.9 vCPU-hours."]}}